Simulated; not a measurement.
{"material": "amorphous Si₂Ta₂O₉ on 4H-SiC", "family": "amorphous insulators on GaN and silicon carbide", "design": {"channel": "4H-SiC", "host": "Ta", "guest": "Si", "share": 0.5, "nitrogen": 0}, "what": "one periodic stack of amorphous Si₂Ta₂O₉ and 4H-SiC(0001), with two interfaces", "formula": "Ta16C120H24O84Si136", "method": "Quenched from the melt with the learned potential PET-MAD, and partly relaxed in r²SCAN with the channel's inner planes held. The barriers use this stack's line-up, HSE06 edges for the channel, and dielectric-dependent PBE0 edges for the vibrating glass. The channel is two mirrored halves, whose backs are capped with hydrogen and face each other across a gap.", "check_against_measurements": {"summary": "Barriers for holes were compared with 18 photoemission values from three groups, mostly of simple oxides on GaN. A change of insulator within one group's values was 0.63 eV off, against 1.03 eV for predicting no change, but among the metal oxides alone it was hardly better than predicting no change. Barriers for electrons failed the same check (1.6 eV off, no better than no change), and oxynitrides, the interface's own dipole and the other properties are unchecked.", "properties": {"barrier for holes": {"bar": "missed, with an error in a change of 0.63 eV, where 0.5 was allowed and predicting no change gives 1.03", "least_change_taken_as_resolved": "0.65 eV"}}, "failed": {"barrier for electrons": "an error in a change of 1.63 eV, against a bar of 0.50 and 1.60 for predicting no change"}}, "known_limit": "Against 12 measured cases on GaN and SiC, ten of this method's conduction edges were within about 0.8 eV, as often high as low. MgO's was about 3 eV too low, and that of an oxide of Al and Ti 1.5 eV too high. So a change in the barrier for electrons between insulators was no better than predicting none.", "caveats": ["By our own rule, a cell is partly crystallised if its cations' strongest Bragg peak is over half a perfect crystal's. Glassy ones have 0.15 to 0.4 of it, and some lie between.", "The hybrid's gaps of these glasses can miss those of real films by about 2 eV either way. Silica's is 9.9 eV against a measured 8.9 (Afanas'ev and Stesmans, 2000), and MgO's barriers on GaN are 2.3 eV for holes and 0.1 for electrons, against a measured 1.2 and 2.8 (Supardan and colleagues, 2019)."], "against_photoemission": "This very pair wasn't compared. In the check's SiO₂ on 4H-SiC, the insulator's conduction edge over the channel's valence edge is 0.13 eV above one group's measured value, and the barrier for holes is 0.88 eV above one group's measured value. This design may miss by another amount.", "quench_ps": 13.8, "partly_crystallised": false, "strongest_bragg_peak_of_the_cations": 0.215, "barriers_ev": {"electrons": 0.921, "holes": 2.697}, "r2scan_gap_at_one_k_point_ev": 2.936, "largest_force_left_ev_angstrom": 0.053, "structure_from_learned_potential": {"lattice_angstrom": [[9.228, 5.328, 0.0], [-9.228, 5.328, 0.0], [0.0, 0.0, 46.083]], "sites_fractional": [["Si", 0.0031, 0.5138, 0.5948], ["Si", 0.1754, 0.8467, 0.5963], ["Si", 0.0012, 0.0045, 0.5944], ["Si", 0.1688, 0.3337, 0.5938], ["Si", 0.3259, 0.664, 0.5962], ["Si", 0.334, 0.1715, 0.5916], ["Si", 0.5005, 0.5039, 0.593], ["Si", 0.6645, 0.837, 0.5972], ["Si", 0.4955, 0.0055, 0.5961], ["Si", 0.6664, 0.3379, 0.5937], ["Si", 0.8317, 0.6691, 0.5937], ["Si", 0.8357, 0.1765, 0.5962], ["C", 0.1693, 0.6761, 0.5811], ["C", 0.3353, 0.006, 0.5794], ["C", 0.1657, 0.1683, 0.5793], ["C", 0.3333, 0.5029, 0.5812], ["C", 0.4965, 0.8351, 0.5838], ["C", 0.5011, 0.3378, 0.5795], ["C", 0.6668, 0.6737, 0.5807], ["C", 0.8319, 0.0051, 0.583], ["C", 0.6668, 0.1696, 0.5823], ["C", 0.834, 0.5033, 0.5803], ["C", 0.0016, 0.8364, 0.5825], ["C", 0.0026, 0.3415, 0.5824], ["Si", 0.1674, 0.6688, 0.5403], ["Si", 0.3335, 0.0003, 0.5395], ["Si", 0.1663, 0.1666, 0.5392], ["Si", 0.3333, 0.5007, 0.5401], ["Si", 0.499, 0.8333, 0.5412], ["Si", 0.5003, 0.334, 0.5393], ["Si", 0.6667, 0.6685, 0.54], ["Si", 0.8326, 0.0007, 0.5409], ["Si", 0.6665, 0.1669, 0.5405], ["Si", 0.8337, 0.5005, 0.5397], ["Si", 0.0007, 0.8337, 0.5406], ["Si", 0.0002, 0.3347, 0.5406], ["C", 0.1667, 0.5, 0.5265], ["C", 0.3333, 0.8333, 0.5265], ["C", 0.1667, 1.0, 0.5265], ["C", 0.3333, 0.3333, 0.5265], ["C", 0.5, 0.6667, 0.5265], ["C", 0.5, 0.1667, 0.5265], ["C", 0.6667, 0.5, 0.5265], ["C", 0.8333, 0.8333, 0.5265], ["C", 0.6667, 1.0, 0.5265], ["C", 0.8333, 0.3333, 0.5265], ["C", 0.0, 0.6667, 0.5265], ["C", 0.0, 0.1667, 0.5265], ["Si", 0.1667, 0.5, 0.4854], ["Si", 0.3333, 0.8333, 0.4854], ["Si", 0.1667, 1.0, 0.4854], ["Si", 0.3333, 0.3333, 0.4854], ["Si", 0.5, 0.6667, 0.4854], ["Si", 0.5, 0.1667, 0.4854], ["Si", 0.6667, 0.5, 0.4854], ["Si", 0.8333, 0.8333, 0.4854], ["Si", 0.6667, 1.0, 0.4854], ["Si", 0.8333, 0.3333, 0.4854], ["Si", 0.0, 0.6667, 0.4854], ["Si", 0.0, 0.1667, 0.4854], ["C", 0.1667, 0.6667, 0.4717], ["C", 0.3333, 0.0, 0.4717], ["C", 0.1667, 0.1667, 0.4717], ["C", 0.3333, 0.5, 0.4717], ["C", 0.5, 0.8333, 0.4717], ["C", 0.5, 0.3333, 0.4717], ["C", 0.6667, 0.6667, 0.4717], ["C", 0.8333, 0.0, 0.4717], ["C", 0.6667, 0.1667, 0.4717], ["C", 0.8333, 0.5, 0.4717], ["C", 0.0, 0.8333, 0.4717], ["C", 0.0, 0.3333, 0.4717], ["Si", 0.1667, 0.6667, 0.4307], ["Si", 0.3333, 0.0, 0.4307], ["Si", 0.1667, 0.1667, 0.4307], ["Si", 0.3333, 0.5, 0.4307], ["Si", 0.5, 0.8333, 0.4307], ["Si", 0.5, 0.3333, 0.4307], ["Si", 0.6667, 0.6667, 0.4307], ["Si", 0.8333, 0.0, 0.4307], ["Si", 0.6667, 0.1667, 0.4307], ["Si", 0.8333, 0.5, 0.4307], ["Si", 0.0, 0.8333, 0.4307], ["Si", 0.0, 0.3333, 0.4307], ["C", 1.0, 0.5, 0.4172], ["C", 0.1667, 0.8333, 0.4172], ["C", 0.0, 0.0, 0.4172], ["C", 0.1667, 0.3333, 0.4172], ["C", 0.3333, 0.6667, 0.4172], ["C", 0.3333, 0.1667, 0.4172], ["C", 0.5, 0.5, 0.4172], ["C", 0.6667, 0.8333, 0.4172], ["C", 0.5, 1.0, 0.4172], ["C", 0.6667, 0.3333, 0.4172], ["C", 0.8333, 0.6667, 0.4172], ["C", 0.8333, 0.1667, 0.4172], ["Si", 1.0, 0.5, 0.3761], ["Si", 0.1667, 0.8333, 0.3761], ["Si", 0.0, 0.0, 0.3761], ["Si", 0.1667, 0.3333, 0.3761], ["Si", 0.3333, 0.6667, 0.3761], ["Si", 0.3333, 0.1667, 0.3761], ["Si", 0.5, 0.5, 0.3761], ["Si", 0.6667, 0.8333, 0.3761], ["Si", 0.5, 1.0, 0.3761], ["Si", 0.6667, 0.3333, 0.3761], ["Si", 0.8333, 0.6667, 0.3761], ["Si", 0.8333, 0.1667, 0.3761], ["C", 0.1667, 0.6667, 0.3624], ["C", 0.3333, 0.0, 0.3624], ["C", 0.1667, 0.1667, 0.3624], ["C", 0.3333, 0.5, 0.3624], ["C", 0.5, 0.8333, 0.3624], ["C", 0.5, 0.3333, 0.3624], ["C", 0.6667, 0.6667, 0.3624], ["C", 0.8333, 0.0, 0.3624], ["C", 0.6667, 0.1667, 0.3624], ["C", 0.8333, 0.5, 0.3624], ["C", 0.0, 0.8333, 0.3624], ["C", 0.0, 0.3333, 0.3624], ["H", 0.1667, 0.6667, 0.3392], ["H", 0.3333, 0.0, 0.3392], ["H", 0.1667, 0.1667, 0.3392], ["H", 0.3333, 0.5, 0.3392], ["H", 0.5, 0.8333, 0.3392], ["H", 0.5, 0.3333, 0.3392], ["H", 0.6667, 0.6667, 0.3392], ["H", 0.8333, 0.0, 0.3392], ["H", 0.6667, 0.1667, 0.3392], ["H", 0.8333, 0.5, 0.3392], ["H", 0.0, 0.8333, 0.3392], ["H", 0.0, 0.3333, 0.3392], ["Si", 0.9987, 0.5001, 0.0], ["Si", 0.1665, 0.8349, 0.9998], ["Si", 0.0019, 0.9998, 0.9997], ["Si", 0.1662, 0.338, 0.0018], ["Si", 0.3326, 0.6652, 0.0003], ["Si", 0.3348, 0.171, 0.0009], ["Si", 0.5022, 0.5041, 0.0016], ["Si", 0.6689, 0.8318, 0.9984], ["Si", 0.5005, 0.0009, 0.9975], ["Si", 0.6639, 0.3357, 0.0003], ["Si", 0.8374, 0.6719, 0.999], ["Si", 0.8339, 0.1708, 0.0007], ["C", 0.1664, 0.668, 0.0132], ["C", 0.3349, 0.0012, 0.0126], ["C", 0.1658, 0.1684, 0.0134], ["C", 0.3351, 0.5016, 0.0149], ["C", 0.5021, 0.8352, 0.0119], ["C", 0.4998, 0.3366, 0.0149], ["C", 0.6702, 0.6691, 0.0137], ["C", 0.8338, 0.0009, 0.0123], ["C", 0.6643, 0.167, 0.0129], ["C", 0.8331, 0.5028, 0.0129], ["C", 0.0014, 0.8346, 0.0142], ["C", 0.9993, 0.3355, 0.015], ["Si", 0.1664, 0.6669, 0.0544], ["Si", 0.334, 0.0, 0.0541], ["Si", 0.1662, 0.1667, 0.0546], ["Si", 0.3338, 0.5003, 0.0552], ["Si", 0.5007, 0.8341, 0.0538], ["Si", 0.5, 0.334, 0.0551], ["Si", 0.6677, 0.6673, 0.0546], ["Si", 0.8332, 0.9998, 0.054], ["Si", 0.6656, 0.1663, 0.0542], ["Si", 0.8333, 0.5008, 0.0542], ["Si", 0.0, 0.8332, 0.0547], ["Si", 0.9997, 0.3338, 0.0552], ["C", 0.1667, 0.5, 0.0682], ["C", 0.3333, 0.8333, 0.0682], ["C", 0.1667, 1.0, 0.0682], ["C", 0.3333, 0.3333, 0.0682], ["C", 0.5, 0.6667, 0.0682], ["C", 0.5, 0.1667, 0.0682], ["C", 0.6667, 0.5, 0.0682], ["C", 0.8333, 0.8333, 0.0682], ["C", 0.6667, 1.0, 0.0682], ["C", 0.8333, 0.3333, 0.0682], ["C", 0.0, 0.6667, 0.0682], ["C", 0.0, 0.1667, 0.0682], ["Si", 0.1667, 0.5, 0.1093], ["Si", 0.3333, 0.8333, 0.1093], ["Si", 0.1667, 1.0, 0.1093], ["Si", 0.3333, 0.3333, 0.1093], ["Si", 0.5, 0.6667, 0.1093], ["Si", 0.5, 0.1667, 0.1093], ["Si", 0.6667, 0.5, 0.1093], ["Si", 0.8333, 0.8333, 0.1093], ["Si", 0.6667, 1.0, 0.1093], ["Si", 0.8333, 0.3333, 0.1093], ["Si", 0.0, 0.6667, 0.1093], ["Si", 0.0, 0.1667, 0.1093], ["C", 0.1667, 0.6667, 0.123], ["C", 0.3333, 0.0, 0.123], ["C", 0.1667, 0.1667, 0.123], ["C", 0.3333, 0.5, 0.123], ["C", 0.5, 0.8333, 0.123], ["C", 0.5, 0.3333, 0.123], ["C", 0.6667, 0.6667, 0.123], ["C", 0.8333, 0.0, 0.123], ["C", 0.6667, 0.1667, 0.123], ["C", 0.8333, 0.5, 0.123], ["C", 0.0, 0.8333, 0.123], ["C", 0.0, 0.3333, 0.123], ["Si", 0.1667, 0.6667, 0.1639], ["Si", 0.3333, 0.0, 0.1639], ["Si", 0.1667, 0.1667, 0.1639], ["Si", 0.3333, 0.5, 0.1639], ["Si", 0.5, 0.8333, 0.1639], ["Si", 0.5, 0.3333, 0.1639], ["Si", 0.6667, 0.6667, 0.1639], ["Si", 0.8333, 0.0, 0.1639], ["Si", 0.6667, 0.1667, 0.1639], ["Si", 0.8333, 0.5, 0.1639], ["Si", 0.0, 0.8333, 0.1639], ["Si", 0.0, 0.3333, 0.1639], ["C", 1.0, 0.5, 0.1775], ["C", 0.1667, 0.8333, 0.1775], ["C", 0.0, 0.0, 0.1775], ["C", 0.1667, 0.3333, 0.1775], ["C", 0.3333, 0.6667, 0.1775], ["C", 0.3333, 0.1667, 0.1775], ["C", 0.5, 0.5, 0.1775], ["C", 0.6667, 0.8333, 0.1775], ["C", 0.5, 1.0, 0.1775], ["C", 0.6667, 0.3333, 0.1775], ["C", 0.8333, 0.6667, 0.1775], ["C", 0.8333, 0.1667, 0.1775], ["Si", 1.0, 0.5, 0.2185], ["Si", 0.1667, 0.8333, 0.2185], ["Si", 0.0, 0.0, 0.2185], ["Si", 0.1667, 0.3333, 0.2185], ["Si", 0.3333, 0.6667, 0.2185], ["Si", 0.3333, 0.1667, 0.2185], ["Si", 0.5, 0.5, 0.2185], ["Si", 0.6667, 0.8333, 0.2185], ["Si", 0.5, 1.0, 0.2185], ["Si", 0.6667, 0.3333, 0.2185], ["Si", 0.8333, 0.6667, 0.2185], ["Si", 0.8333, 0.1667, 0.2185], ["C", 0.1667, 0.6667, 0.2322], ["C", 0.3333, 0.0, 0.2322], ["C", 0.1667, 0.1667, 0.2322], ["C", 0.3333, 0.5, 0.2322], ["C", 0.5, 0.8333, 0.2322], ["C", 0.5, 0.3333, 0.2322], ["C", 0.6667, 0.6667, 0.2322], ["C", 0.8333, 0.0, 0.2322], ["C", 0.6667, 0.1667, 0.2322], ["C", 0.8333, 0.5, 0.2322], ["C", 0.0, 0.8333, 0.2322], ["C", 0.0, 0.3333, 0.2322], ["H", 0.1667, 0.6667, 0.2555], ["H", 0.3333, 0.0, 0.2555], ["H", 0.1667, 0.1667, 0.2555], ["H", 0.3333, 0.5, 0.2555], ["H", 0.5, 0.8333, 0.2555], ["H", 0.5, 0.3333, 0.2555], ["H", 0.6667, 0.6667, 0.2555], ["H", 0.8333, 0.0, 0.2555], ["H", 0.6667, 0.1667, 0.2555], ["H", 0.8333, 0.5, 0.2555], ["H", 0.0, 0.8333, 0.2555], ["H", 0.0, 0.3333, 0.2555], ["O", 0.3383, 0.7307, 0.8579], ["Ta", 0.4917, 0.3126, 0.9381], ["O", 0.3685, 0.8914, 0.9081], ["O", 0.4777, 0.021, 0.631], ["Ta", 0.649, 0.6696, 0.933], ["O", 0.8804, 0.0751, 0.881], ["O", 0.5054, 0.5114, 0.9654], ["Si", 0.7896, 0.2363, 0.8293], ["O", 0.517, 0.5, 0.6283], ["O", 0.0145, 0.1674, 0.6813], ["O", 0.8301, 0.5878, 0.8686], ["O", 0.8104, 0.3433, 0.6932], ["Si", 0.9073, 0.5702, 0.8398], ["O", 0.5223, 0.3082, 0.7823], ["Ta", 0.25, 0.0874, 0.8259], ["O", 0.8304, 0.8087, 0.6745], ["O", 0.8498, 0.6139, 0.7122], ["Ta", 0.5126, 0.678, 0.849], ["O", 0.8957, 0.8522, 0.8575], ["O", 0.0714, 0.4215, 0.6685], ["O", 0.1543, 0.4232, 0.8393], ["O", 0.4764, 0.6602, 0.9216], ["Ta", 0.1484, 0.1652, 0.6559], ["Ta", 0.2294, 0.8094, 0.8785], ["O", 0.6364, 0.4931, 0.9216], ["O", 0.0179, 0.1918, 0.9267], ["O", 0.1639, 0.3598, 0.9667], ["Si", 0.6092, 0.4207, 0.7565], ["O", 0.6638, 0.3575, 0.6291], ["O", 0.098, 0.4885, 0.7876], ["O", 0.4744, 0.7994, 0.684], ["Si", 0.7666, 0.1355, 0.8891], ["O", 0.2995, 0.6565, 0.73], ["O", 0.4009, 0.6292, 0.8138], ["O", 0.23, 0.9611, 0.8588], ["O", 0.6263, 0.6156, 0.8275], ["Ta", 0.3917, 0.2297, 0.7003], ["O", 0.6544, 0.8786, 0.8442], ["O", 0.8443, 0.7679, 0.9133], ["O", 0.1972, 0.6948, 0.6787], ["O", 0.0156, 0.5477, 0.6299], ["Si", 0.6604, 0.5001, 0.6409], ["O", 0.0094, 0.9825, 0.9645], ["O", 0.0835, 0.7532, 0.9065], ["O", 0.8776, 0.1536, 0.8219], ["O", 0.7384, 0.3921, 0.7466], ["O", 0.6687, 0.5824, 0.7699], ["Si", 0.2497, 0.3601, 0.8534], ["Si", 0.848, 0.4623, 0.7194], ["O", 0.3447, 0.9088, 0.7171], ["Si", 0.3318, 0.7663, 0.7019], ["O", 0.1488, 0.4811, 0.917], ["Si", 0.739, 0.6641, 0.8004], ["Ta", 0.025, 0.8513, 0.9376], ["O", 0.0148, 0.0207, 0.6295], ["O", 0.1747, 0.3135, 0.6286], ["O", 0.6428, 0.6871, 0.8839], ["O", 0.4996, 0.9973, 0.9614], ["Ta", 0.6687, 0.8502, 0.675], ["O", 0.6426, 0.335, 0.9655], ["Si", 0.5036, 0.017, 0.9262], ["Si", 0.5339, 0.1689, 0.7931], ["O", 0.468, 0.0489, 0.7674], ["Ta", 0.2163, 0.6078, 0.8195], ["O", 0.2615, 0.756, 0.7901], ["Si", 0.3451, 0.0398, 0.6477], ["Si", 0.0385, 0.1214, 0.898], ["O", 0.3295, 0.1663, 0.6275], ["Ta", 0.2759, 0.9641, 0.7519], ["O", 0.0583, 0.0552, 0.8261], ["O", 0.8458, 0.2909, 0.9068], ["O", 0.697, 0.2126, 0.8004], ["O", 0.3136, 0.3192, 0.6795], ["O", 0.6742, 0.8111, 0.9631], ["O", 0.8051, 0.6428, 0.6286], ["O", 0.8411, 0.2004, 0.6323], ["O", 0.2666, 0.1077, 0.73], ["O", 0.0835, 0.0049, 0.9094], ["O", 0.3475, 0.1863, 0.9661], ["Ta", 0.153, 0.6259, 0.7567], ["O", 0.8416, 0.1911, 0.9658], ["O", 0.1564, 0.8373, 0.9641], ["O", 0.7034, 0.1618, 0.8595], ["O", 0.3454, 0.353, 0.9237], ["O", 0.1063, 0.7751, 0.7501], ["O", 0.4982, 0.1635, 0.9177], ["O", 0.0852, 0.6636, 0.8447], ["O", 0.4441, 0.1157, 0.8227], ["O", 0.5104, 0.3794, 0.7273], ["O", 0.7467, 0.0446, 0.6844], ["Ta", 0.3065, 0.5004, 0.9372], ["O", 0.9886, 0.485, 0.9647], ["O", 0.8757, 0.4078, 0.836], ["O", 0.6452, 0.0235, 0.9115], ["O", 0.2914, 0.6308, 0.6313], ["O", 0.2176, 0.0188, 0.7875], ["O", 0.8481, 0.6919, 0.9629], ["O", 0.3257, 0.6459, 0.9656], ["O", 0.2085, 0.882, 0.6311], ["O", 0.4709, 0.1521, 0.6743], ["O", 0.6585, 0.838, 0.6332], ["Si", 0.8059, 0.7195, 0.8784], ["O", 0.0029, 0.498, 0.7315], ["Ta", 0.9718, 0.3341, 0.9385], ["Ta", 0.8554, 0.9682, 0.83], ["Ta", 0.8892, 0.2445, 0.6716], ["O", 0.3853, 0.4974, 0.8687], ["O", 0.3158, 0.2871, 0.8312], ["O", 0.2188, 0.0427, 0.6724], ["O", 0.6327, 0.7045, 0.7067], ["Si", 0.7491, 0.6609, 0.6942], ["O", 0.1601, 0.2321, 0.8764], ["Si", 0.1488, 0.5783, 0.6524], ["O", 0.6557, 0.5096, 0.6752], ["O", 0.8633, 0.6258, 0.8108], ["O", 0.8067, 0.8399, 0.7978]]}, "structure_after_r2scan": {"lattice_angstrom": [[9.228, 5.328, 0.0], [-9.228, 5.328, 0.0], [0.0, 0.0, 46.083]], "sites_fractional": [["Si", 0.0022, 0.5106, 0.5945], ["Si", 0.1742, 0.8426, 0.5959], ["Si", 0.0004, 0.0016, 0.5944], ["Si", 0.1692, 0.3312, 0.5939], ["Si", 0.3251, 0.6608, 0.596], ["Si", 0.3336, 0.1687, 0.5916], ["Si", 0.5004, 0.5013, 0.5931], ["Si", 0.6643, 0.8338, 0.597], ["Si", 0.4952, 0.0024, 0.5956], ["Si", 0.6659, 0.3351, 0.5935], ["Si", 0.8309, 0.666, 0.5938], ["Si", 0.8346, 0.1731, 0.5959], ["C", 0.1686, 0.6731, 0.5809], ["C", 0.3347, 0.0035, 0.5793], ["C", 0.1654, 0.1658, 0.5794], ["C", 0.3333, 0.5005, 0.5812], ["C", 0.4961, 0.8324, 0.5838], ["C", 0.5001, 0.3351, 0.5796], ["C", 0.6665, 0.6712, 0.5807], ["C", 0.8316, 0.0026, 0.5829], ["C", 0.6664, 0.1673, 0.5821], ["C", 0.8335, 0.5009, 0.5802], ["C", 0.0007, 0.8337, 0.5825], ["C", 0.0025, 0.3388, 0.5825], ["Si", 0.1673, 0.6684, 0.5402], ["Si", 0.3334, 1.0, 0.5394], ["Si", 0.1663, 0.1662, 0.5393], ["Si", 0.3334, 0.5002, 0.5401], ["Si", 0.4989, 0.8327, 0.5412], ["Si", 0.5001, 0.3335, 0.5393], ["Si", 0.6666, 0.668, 0.5401], ["Si", 0.8325, 0.0002, 0.5408], ["Si", 0.6665, 0.1665, 0.5405], ["Si", 0.8336, 0.5, 0.5397], ["Si", 0.0004, 0.8331, 0.5406], ["Si", 0.0003, 0.3343, 0.5406], ["C", 0.1667, 0.5, 0.5265], ["C", 0.3333, 0.8333, 0.5265], ["C", 0.1667, 1.0, 0.5265], ["C", 0.3333, 0.3333, 0.5265], ["C", 0.5, 0.6667, 0.5265], ["C", 0.5, 0.1667, 0.5265], ["C", 0.6667, 0.5, 0.5265], ["C", 0.8333, 0.8333, 0.5265], ["C", 0.6667, 1.0, 0.5265], ["C", 0.8333, 0.3333, 0.5265], ["C", 0.0, 0.6667, 0.5265], ["C", 0.0, 0.1667, 0.5265], ["Si", 0.1667, 0.5, 0.4854], ["Si", 0.3333, 0.8333, 0.4854], ["Si", 0.1667, 1.0, 0.4854], ["Si", 0.3333, 0.3333, 0.4854], ["Si", 0.5, 0.6667, 0.4854], ["Si", 0.5, 0.1667, 0.4854], ["Si", 0.6667, 0.5, 0.4854], ["Si", 0.8333, 0.8333, 0.4854], ["Si", 0.6667, 1.0, 0.4854], ["Si", 0.8333, 0.3333, 0.4854], ["Si", 0.0, 0.6667, 0.4854], ["Si", 0.0, 0.1667, 0.4854], ["C", 0.1667, 0.6667, 0.4717], ["C", 0.3333, 0.0, 0.4717], ["C", 0.1667, 0.1667, 0.4717], ["C", 0.3333, 0.5, 0.4717], ["C", 0.5, 0.8333, 0.4717], ["C", 0.5, 0.3333, 0.4717], ["C", 0.6667, 0.6667, 0.4717], ["C", 0.8333, 0.0, 0.4717], ["C", 0.6667, 0.1667, 0.4717], ["C", 0.8333, 0.5, 0.4717], ["C", 0.0, 0.8333, 0.4717], ["C", 0.0, 0.3333, 0.4717], ["Si", 0.1667, 0.6667, 0.4307], ["Si", 0.3333, 0.0, 0.4307], ["Si", 0.1667, 0.1667, 0.4307], ["Si", 0.3333, 0.5, 0.4307], ["Si", 0.5, 0.8333, 0.4307], ["Si", 0.5, 0.3333, 0.4307], ["Si", 0.6667, 0.6667, 0.4307], ["Si", 0.8333, 0.0, 0.4307], ["Si", 0.6667, 0.1667, 0.4307], ["Si", 0.8333, 0.5, 0.4307], ["Si", 0.0, 0.8333, 0.4307], ["Si", 0.0, 0.3333, 0.4307], ["C", 1.0, 0.5, 0.4172], ["C", 0.1667, 0.8333, 0.4172], ["C", 0.0, 0.0, 0.4172], ["C", 0.1667, 0.3333, 0.4172], ["C", 0.3333, 0.6667, 0.4172], ["C", 0.3333, 0.1667, 0.4172], ["C", 0.5, 0.5, 0.4172], ["C", 0.6667, 0.8333, 0.4172], ["C", 0.5, 1.0, 0.4172], ["C", 0.6667, 0.3333, 0.4172], ["C", 0.8333, 0.6667, 0.4172], ["C", 0.8333, 0.1667, 0.4172], ["Si", 1.0, 0.5, 0.3761], ["Si", 0.1667, 0.8333, 0.3761], ["Si", 0.0, 0.0, 0.3761], ["Si", 0.1667, 0.3333, 0.3761], ["Si", 0.3333, 0.6667, 0.3761], ["Si", 0.3333, 0.1667, 0.3761], ["Si", 0.5, 0.5, 0.3761], ["Si", 0.6667, 0.8333, 0.3761], ["Si", 0.5, 1.0, 0.3761], ["Si", 0.6667, 0.3333, 0.3761], ["Si", 0.8333, 0.6667, 0.3761], ["Si", 0.8333, 0.1667, 0.3761], ["C", 0.1667, 0.6667, 0.3624], ["C", 0.3333, 0.0, 0.3624], ["C", 0.1667, 0.1667, 0.3624], ["C", 0.3333, 0.5, 0.3624], ["C", 0.5, 0.8333, 0.3624], ["C", 0.5, 0.3333, 0.3624], ["C", 0.6667, 0.6667, 0.3624], ["C", 0.8333, 0.0, 0.3624], ["C", 0.6667, 0.1667, 0.3624], ["C", 0.8333, 0.5, 0.3624], ["C", 0.0, 0.8333, 0.3624], ["C", 0.0, 0.3333, 0.3624], ["H", 0.1667, 0.6667, 0.3392], ["H", 0.3333, 0.0, 0.3392], ["H", 0.1667, 0.1667, 0.3392], ["H", 0.3333, 0.5, 0.3392], ["H", 0.5, 0.8333, 0.3392], ["H", 0.5, 0.3333, 0.3392], ["H", 0.6667, 0.6667, 0.3392], ["H", 0.8333, 0.0, 0.3392], ["H", 0.6667, 0.1667, 0.3392], ["H", 0.8333, 0.5, 0.3392], ["H", 0.0, 0.8333, 0.3392], ["H", 0.0, 0.3333, 0.3392], ["Si", 0.9975, 0.496, 0.9998], ["Si", 0.1663, 0.8311, 0.0003], ["Si", 0.0009, 0.9956, 0.9997], ["Si", 0.1651, 0.3342, 0.002], ["Si", 0.332, 0.6621, 0.0001], ["Si", 0.3336, 0.167, 0.0011], ["Si", 0.5008, 0.5001, 0.0017], ["Si", 0.6676, 0.8279, 0.9984], ["Si", 0.4994, 0.9969, 0.9977], ["Si", 0.6624, 0.3313, 0.0003], ["Si", 0.8358, 0.6672, 0.9998], ["Si", 0.8333, 0.1667, 0.0006], ["C", 0.1656, 0.6642, 0.013], ["C", 0.3342, 0.9982, 0.0127], ["C", 0.1649, 0.165, 0.0133], ["C", 0.334, 0.4985, 0.0148], ["C", 0.5011, 0.8318, 0.0119], ["C", 0.4989, 0.3331, 0.0148], ["C", 0.6688, 0.6655, 0.0138], ["C", 0.833, 0.9974, 0.0121], ["C", 0.6641, 0.1637, 0.0128], ["C", 0.832, 0.4986, 0.0129], ["C", 0.0008, 0.8312, 0.0143], ["C", 0.9983, 0.332, 0.0149], ["Si", 0.1662, 0.666, 0.0543], ["Si", 0.3338, 0.9994, 0.0542], ["Si", 0.166, 0.1661, 0.0546], ["Si", 0.3336, 0.4997, 0.0551], ["Si", 0.5005, 0.8334, 0.0538], ["Si", 0.4998, 0.3335, 0.0551], ["Si", 0.6673, 0.6666, 0.0546], ["Si", 0.8331, 0.9991, 0.054], ["Si", 0.6656, 0.1657, 0.0542], ["Si", 0.8331, 0.4999, 0.0543], ["Si", 1.0, 0.8327, 0.0548], ["Si", 0.9995, 0.3332, 0.0551], ["C", 0.1667, 0.5, 0.0682], ["C", 0.3333, 0.8333, 0.0682], ["C", 0.1667, 1.0, 0.0682], ["C", 0.3333, 0.3333, 0.0682], ["C", 0.5, 0.6667, 0.0682], ["C", 0.5, 0.1667, 0.0682], ["C", 0.6667, 0.5, 0.0682], ["C", 0.8333, 0.8333, 0.0682], ["C", 0.6667, 1.0, 0.0682], ["C", 0.8333, 0.3333, 0.0682], ["C", 0.0, 0.6667, 0.0682], ["C", 0.0, 0.1667, 0.0682], ["Si", 0.1667, 0.5, 0.1093], ["Si", 0.3333, 0.8333, 0.1093], ["Si", 0.1667, 1.0, 0.1093], ["Si", 0.3333, 0.3333, 0.1093], ["Si", 0.5, 0.6667, 0.1093], ["Si", 0.5, 0.1667, 0.1093], ["Si", 0.6667, 0.5, 0.1093], ["Si", 0.8333, 0.8333, 0.1093], ["Si", 0.6667, 1.0, 0.1093], ["Si", 0.8333, 0.3333, 0.1093], ["Si", 0.0, 0.6667, 0.1093], ["Si", 0.0, 0.1667, 0.1093], ["C", 0.1667, 0.6667, 0.123], ["C", 0.3333, 0.0, 0.123], ["C", 0.1667, 0.1667, 0.123], ["C", 0.3333, 0.5, 0.123], ["C", 0.5, 0.8333, 0.123], ["C", 0.5, 0.3333, 0.123], ["C", 0.6667, 0.6667, 0.123], ["C", 0.8333, 0.0, 0.123], ["C", 0.6667, 0.1667, 0.123], ["C", 0.8333, 0.5, 0.123], ["C", 0.0, 0.8333, 0.123], ["C", 0.0, 0.3333, 0.123], ["Si", 0.1667, 0.6667, 0.1639], ["Si", 0.3333, 0.0, 0.1639], ["Si", 0.1667, 0.1667, 0.1639], ["Si", 0.3333, 0.5, 0.1639], ["Si", 0.5, 0.8333, 0.1639], ["Si", 0.5, 0.3333, 0.1639], ["Si", 0.6667, 0.6667, 0.1639], ["Si", 0.8333, 0.0, 0.1639], ["Si", 0.6667, 0.1667, 0.1639], ["Si", 0.8333, 0.5, 0.1639], ["Si", 0.0, 0.8333, 0.1639], ["Si", 0.0, 0.3333, 0.1639], ["C", 1.0, 0.5, 0.1775], ["C", 0.1667, 0.8333, 0.1775], ["C", 0.0, 0.0, 0.1775], ["C", 0.1667, 0.3333, 0.1775], ["C", 0.3333, 0.6667, 0.1775], ["C", 0.3333, 0.1667, 0.1775], ["C", 0.5, 0.5, 0.1775], ["C", 0.6667, 0.8333, 0.1775], ["C", 0.5, 1.0, 0.1775], ["C", 0.6667, 0.3333, 0.1775], ["C", 0.8333, 0.6667, 0.1775], ["C", 0.8333, 0.1667, 0.1775], ["Si", 1.0, 0.5, 0.2185], ["Si", 0.1667, 0.8333, 0.2185], ["Si", 0.0, 0.0, 0.2185], ["Si", 0.1667, 0.3333, 0.2185], ["Si", 0.3333, 0.6667, 0.2185], ["Si", 0.3333, 0.1667, 0.2185], ["Si", 0.5, 0.5, 0.2185], ["Si", 0.6667, 0.8333, 0.2185], ["Si", 0.5, 1.0, 0.2185], ["Si", 0.6667, 0.3333, 0.2185], ["Si", 0.8333, 0.6667, 0.2185], ["Si", 0.8333, 0.1667, 0.2185], ["C", 0.1667, 0.6667, 0.2322], ["C", 0.3333, 0.0, 0.2322], ["C", 0.1667, 0.1667, 0.2322], ["C", 0.3333, 0.5, 0.2322], ["C", 0.5, 0.8333, 0.2322], ["C", 0.5, 0.3333, 0.2322], ["C", 0.6667, 0.6667, 0.2322], ["C", 0.8333, 0.0, 0.2322], ["C", 0.6667, 0.1667, 0.2322], ["C", 0.8333, 0.5, 0.2322], ["C", 0.0, 0.8333, 0.2322], ["C", 0.0, 0.3333, 0.2322], ["H", 0.1667, 0.6667, 0.2555], ["H", 0.3333, 0.0, 0.2555], ["H", 0.1667, 0.1667, 0.2555], ["H", 0.3333, 0.5, 0.2555], ["H", 0.5, 0.8333, 0.2555], ["H", 0.5, 0.3333, 0.2555], ["H", 0.6667, 0.6667, 0.2555], ["H", 0.8333, 0.0, 0.2555], ["H", 0.6667, 0.1667, 0.2555], ["H", 0.8333, 0.5, 0.2555], ["H", 0.0, 0.8333, 0.2555], ["H", 0.0, 0.3333, 0.2555], ["O", 0.3349, 0.702, 0.8593], ["Ta", 0.4885, 0.3008, 0.938], ["O", 0.3662, 0.8756, 0.9087], ["O", 0.4766, 0.0158, 0.6305], ["Ta", 0.647, 0.6597, 0.9336], ["O", 0.8773, 0.0545, 0.8827], ["O", 0.5034, 0.5056, 0.9653], ["Si", 0.7869, 0.2089, 0.8296], ["O", 0.5169, 0.4963, 0.6285], ["O", 0.0131, 0.1604, 0.6811], ["O", 0.8243, 0.562, 0.8696], ["O", 0.8053, 0.3306, 0.6935], ["Si", 0.902, 0.543, 0.8408], ["O", 0.522, 0.2818, 0.7833], ["Ta", 0.2475, 0.0599, 0.8267], ["O", 0.8297, 0.797, 0.6755], ["O", 0.8435, 0.5973, 0.7135], ["Ta", 0.5067, 0.6566, 0.8502], ["O", 0.8911, 0.8264, 0.8576], ["O", 0.0663, 0.4117, 0.6676], ["O", 0.1528, 0.3946, 0.8388], ["O", 0.4756, 0.6502, 0.9207], ["Ta", 0.1489, 0.1602, 0.6557], ["Ta", 0.2234, 0.7819, 0.8801], ["O", 0.6332, 0.4824, 0.922], ["O", 0.0264, 0.1895, 0.9264], ["O", 0.1624, 0.3548, 0.9667], ["Si", 0.6062, 0.3957, 0.7577], ["O", 0.6626, 0.353, 0.629], ["O", 0.1024, 0.4631, 0.7869], ["O", 0.4723, 0.7825, 0.6832], ["Si", 0.7653, 0.1177, 0.8899], ["O", 0.2997, 0.6387, 0.7293], ["O", 0.3973, 0.6083, 0.8145], ["O", 0.2253, 0.9316, 0.8595], ["O", 0.6184, 0.591, 0.828], ["Ta", 0.3865, 0.2108, 0.7007], ["O", 0.6532, 0.8556, 0.844], ["O", 0.8417, 0.7504, 0.9135], ["O", 0.1955, 0.6832, 0.6788], ["O", 0.014, 0.5442, 0.6297], ["Si", 0.6597, 0.4953, 0.641], ["O", 0.0061, 0.9735, 0.9645], ["O", 0.0784, 0.7343, 0.9075], ["O", 0.8775, 0.1286, 0.8225], ["O", 0.7393, 0.3733, 0.7477], ["O", 0.6626, 0.5563, 0.771], ["Si", 0.25, 0.3336, 0.8532], ["Si", 0.8448, 0.4468, 0.7202], ["O", 0.346, 0.8933, 0.717], ["Si", 0.3315, 0.7508, 0.7016], ["O", 0.1499, 0.4776, 0.9168], ["Si", 0.7324, 0.6372, 0.8015], ["Ta", 0.02, 0.8373, 0.939], ["O", 0.0138, 0.0161, 0.6296], ["O", 0.1781, 0.3098, 0.6288], ["O", 0.6404, 0.6682, 0.884], ["O", 0.4966, 0.9898, 0.9616], ["Ta", 0.6687, 0.8392, 0.6749], ["O", 0.6392, 0.3269, 0.9654], ["Si", 0.5, 0.005, 0.9266], ["Si", 0.53, 0.1395, 0.7934], ["O", 0.4633, 0.0235, 0.767], ["Ta", 0.2111, 0.5804, 0.8201], ["O", 0.2537, 0.7289, 0.791], ["Si", 0.3432, 0.0314, 0.6472], ["Si", 0.0377, 0.1064, 0.899], ["O", 0.3283, 0.1605, 0.6277], ["Ta", 0.2714, 0.944, 0.7517], ["O", 0.0562, 0.0266, 0.8263], ["O", 0.8468, 0.2762, 0.9063], ["O", 0.6927, 0.181, 0.8007], ["O", 0.3118, 0.3067, 0.6811], ["O", 0.6728, 0.8043, 0.963], ["O", 0.8037, 0.6378, 0.6287], ["O", 0.8379, 0.1921, 0.6321], ["O", 0.2584, 0.0863, 0.7301], ["O", 0.0782, 0.9871, 0.91], ["O", 0.3447, 0.1792, 0.9661], ["Ta", 0.154, 0.603, 0.7566], ["O", 0.8425, 0.1836, 0.9654], ["O", 0.1564, 0.8292, 0.9644], ["O", 0.7007, 0.1372, 0.8598], ["O", 0.3438, 0.3452, 0.9239], ["O", 0.1075, 0.753, 0.7502], ["O", 0.494, 0.1507, 0.9173], ["O", 0.0798, 0.6346, 0.8459], ["O", 0.439, 0.0821, 0.8228], ["O", 0.5087, 0.3558, 0.7284], ["O", 0.7445, 0.0331, 0.6842], ["Ta", 0.3062, 0.4943, 0.9374], ["O", 0.9864, 0.478, 0.9643], ["O", 0.8721, 0.3816, 0.8357], ["O", 0.642, 0.0098, 0.9124], ["O", 0.288, 0.6236, 0.6309], ["O", 0.2155, 0.9948, 0.7879], ["O", 0.8455, 0.6831, 0.9635], ["O", 0.3268, 0.6418, 0.9654], ["O", 0.2079, 0.8751, 0.6308], ["O", 0.4673, 0.1371, 0.6744], ["O", 0.6604, 0.832, 0.633], ["Si", 0.8019, 0.6958, 0.8792], ["O", 0.0011, 0.4811, 0.7314], ["Ta", 0.9725, 0.3267, 0.9385], ["Ta", 0.8525, 0.9411, 0.83], ["Ta", 0.885, 0.2336, 0.6714], ["O", 0.3852, 0.4704, 0.8684], ["O", 0.3164, 0.2602, 0.8312], ["O", 0.2157, 0.0335, 0.672], ["O", 0.6311, 0.6935, 0.7075], ["Si", 0.7465, 0.6491, 0.6953], ["O", 0.1581, 0.2055, 0.8759], ["Si", 0.1455, 0.5697, 0.6519], ["O", 0.6548, 0.5011, 0.6754], ["O", 0.8564, 0.5981, 0.812], ["O", 0.8042, 0.8134, 0.7979]]}, "definitions": "The barrier for holes is the channel's valence edge less the insulator's, and that for electrons is the insulator's conduction edge less the channel's. By our own rule, the glass's valence edge passes over one filled level for every 20 anions, which in oxides usually puts it 0.2 to 0.7 eV under the highest, and with nitrogen can put it further. Its conduction edge passes over up to as many empty levels that are spread over fewer than ten atoms.", "run_times": ["r²SCAN and HSE06 on the channel's crystal (8 atoms): 8 s on 16 vCPUs (Intel Xeon).", "melt, quench and vibrations of the glass with PET-MAD, 6 runs (104 atoms): 1,718 to 2,191 s each on 4 vCPUs (AMD EPYC).", "r²SCAN relaxation of the glass in the DFT code, 6 runs (104 atoms): 182 to 539 s each on 16 vCPUs (AMD EPYC, Intel Xeon).", "levels of the glass in the DFT code, once with HSE06 and twice with dielectric-dependent PBE0, 6 runs (104 atoms): 229 to 577 s each on 16 vCPUs (AMD EPYC, Intel Xeon).", "melt and quench of the insulator on the channel with PET-MAD, 10 runs (284 atoms): 776 to 1,643 s each on 16 vCPUs (AMD EPYC).", "r²SCAN relaxation of the stack in the DFT code, 10 runs (380 atoms): 164 to 353 s each on 16 vCPUs (AMD EPYC, Intel Xeon)."]}